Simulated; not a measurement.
{"formula": "Ta6IrSn", "space_group": "Pm-3", "property": "Bader charges", "method": {"name": "r²SCAN, with Bader's analysis of the density", "program": "our DFT code", "known_error": "In our tests on over 100 crystals, our DFT code's and VASP's mean charges of an element differed by 0.01 e in the median, and by about 0.3 e at most, in perchlorates, where our DFT code's match a calculation with all the electrons."}, "notes": ["A Bader charge is not an oxidation state: in a salt it's usually smaller, and in an alloy it also counts how the atoms share the space.", "Our own script averages the atoms' charges, and gives any maximum of the density on a bond between two like atoms of a non-metal or metalloid to those atoms.", "Electrons between the atoms, as in an electride, count as an atom's unless the density has a maximum there.", "The values leave out spin–orbit coupling.", "The remaining notes are on the crystal's structure and ground state.", "r²SCAN puts grey tin, the reference for Sn, about 0.1 eV per atom too far below white tin, the metal (against the real difference in Mehl et al., arXiv:2010.07168). So a metal's formation energy can be about 0.1 eV too high for each Sn atom, as our fit to measured intermetallics also finds, with a wide scatter. That changes its energy above the hull only where elemental Sn is a competing phase."], "values": {"mean_charges_e": {"Ta": 0.53, "Ir": -2.22, "Sn": -0.95}, "mean_basin_volumes_Å3": {"Ta": 16.3, "Ir": 23.6, "Sn": 20.8}}, "structure": {"cell": {"a": 5.216}, "sites": [["Ta", "6f", 0.245, 0, 0.5], ["Ir", "1a", 0, 0, 0], ["Sn", "1b", 0.5, 0.5, 0.5]], "relaxed_in": "r²SCAN", "starting_structure": "a calculated one from the Open Quantum Materials Database"}, "ground_state": {"method": "r²SCAN", "program": "our DFT code", "energy_above_hull_meV_per_atom": 62, "magnetic_order": "none"}, "run_times": {"this_property": ["Our DFT code, r²SCAN single point with Bader charges (8 atoms, 686 k-points): 19 s on 4 vCPUs (AMD EPYC)."]}}